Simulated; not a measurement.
{"material": "amorphous SiO₂/largely crystalline HfO₂ with an oxide layer of 75% Ta and 25% Nb", "family": "dipole layers between amorphous silica and largely crystalline hafnia", "design": {"dopant": "Ta", "codopant": "Nb", "share": 25}, "added_cations_1e14_per_cm2": {"Nb": 1.81, "Ta": 5.44}, "method": "Learned potentials made this structure. NEP89 quenched the two films, and PET-MAD relaxed them, and then, with every mass set to 25 u, melted the middle of the stack at 5000 K, held it at 3200 K for 4.5 ps, cooled it to 1400 K in 9 ps and then to 100 K, and relaxed it. r²SCAN at 500 eV (PAW, Γ point, dipole correction) then relaxed it for up to 12 steps, towards 0.12 eV/Å. Atoms tagged 0 stayed where the potentials put them, and those tagged 2 moved as one body. The undoped stacks' and crystalline oxides' values were calculated beforehand in the DFT code, with the same PAW files. A threshold shift is the vacuum step of a blank, which is the same stack with a layer of HfO₂, less this stack's.", "check_against_measurements": "This method missed its check: for six elements, differences between mean shifts were 0.32 V off, where 0.25 was allowed and predicting no change gives 0.44. That supports a large change's direction, and not its size. The other quantities are unchecked. No measured shift was compared for Nb.", "limits": "There is no silicon channel, gate metal or fixed charge, and the layer was put at the interface by hand. The potentials have no explicit long-range electrostatics. PET-MAD's energies favour large dipoles more than r²SCAN's do, so it probably exaggerates differences between layers. The slab's free faces can set its gap. The melt's height is fixed by an assumed volume for each oxide, which the added thickness mostly repeats.", "note": "This is one small glass. Its step scatters from glass to glass by 0.6 to 1.2 V, depending on the layer, so only the mean of many is a prediction. A state's shares are as the DFT code divides it among the atoms, and another division would give other shares.", "zero_of_the_shifts": "The blank only adds HfO₂ to HfO₂, which should shift nothing, yet its vacuum step lies 0.26 ± 0.05 V from that of the stack with no layer, for an unknown cause. So the zero of these shifts is unsure by about that much, and those from the blank were mostly more negative than the measured ones. This layer's mean shift is negative from the blank and positive from the stack with no layer, so the calculation doesn't show which way it moves a threshold.", "threshold_shift_of_all_cells_V": {"mean": -0.196, "standard_error": 0.076, "cells": 127, "mean_from_the_stack_with_no_layer": 0.067}, "r2SCAN": {"vacuum_step_hafnia_less_silica_eV": -2.438, "slab_gap_eV": 2.026, "highest_filled_state_shares": {"O": 0.93, "Si": 0.06, "Hf": 0.0, "Ta": 0.0, "Nb": 0.0}, "lowest_empty_state_shares": {"O": 0.33, "Si": 0.0, "Hf": 0.03, "Ta": 0.28, "Nb": 0.36}, "threshold_shift_V": 1.016, "largest_force_left_eV_per_angstrom": 0.055, "dopants": {"Nb": {"effective_coordination_number": 5.09, "oxygen_bond_angstrom": 1.928, "share_of_its_oxygens_on_Si": 0.4, "share_of_its_oxygens_on_Hf": 0.2}, "Ta": {"effective_coordination_number": 4.99, "oxygen_bond_angstrom": 1.936, "share_of_its_oxygens_on_Si": 0.22, "share_of_its_oxygens_on_Hf": 0.52}}, "Si_O_Si_bridges": 43, "oxygens_on_one_Si": 10, "O_O_bonds": 0}, "structure_from_the_learned_potentials": {"cell_angstrom": [10.5, 10.5, 30.0], "elements": "O O Si O O O O O O Si Si O Si Si Si O O O Si O O O Si O O O Si Si O O Si O O O Si O Si O O Si O O O O O Si O Si O Si Si O O Si Si Si O O O O O Si O O O O Si Si O O O O Hf Hf O Hf O O Hf O Hf O O Hf Hf O Hf O Hf O O O O O O Hf O O O O O Hf O Hf O O Hf Hf O O Hf O O O O O O O O O Hf O O O O Hf O O Hf Hf Hf O O Hf O Hf Hf O O O O O Hf O Ta O Nb O O O O O O O O O O O O O O Ta O Ta O Nb Ta O Ta O O Ta", "tags": "1000010001111101010001000001111010010001110111011001110010010001001010101112121211112221212222111111221111212121222121221211221211112222222211221111111111111111111111111111", "positions_angstrom": [[5.486, 4.671, 10.29], [2.27, 1.735, 8.508], [4.449, 5.534, 6.311], [8.019, 7.15, 5.318], [8.524, 3.012, 6.543], [10.174, 5.234, 10.531], [5.318, 6.712, 5.57], [0.569, 9.319, 8.758], [6.514, 10.289, 7.808], [2.643, 0.703, 9.728], [1.386, 6.902, 12.694], [4.35, 6.516, 11.537], [0.166, 1.374, 11.602], [9.969, 5.344, 14.483], [6.81, 8.898, 8.626], [10.087, 9.886, 17.727], [5.598, 1.404, 5.945], [8.338, 9.083, 9.241], [6.651, 0.181, 6.21], [6.735, 7.722, 7.516], [9.37, 0.597, 7.962], [0.595, 0.453, 15.631], [8.494, 4.187, 7.655], [1.124, 5.967, 8.434], [9.398, 8.479, 7.009], [2.342, 7.92, 7.287], [1.857, 1.486, 6.92], [9.604, 3.753, 10.283], [4.027, 1.007, 10.51], [2.36, 5.628, 12.953], [7.601, 2.034, 11.697], [7.057, 4.287, 8.356], [4.243, 3.956, 12.372], [2.818, 5.676, 6.217], [5.484, 4.293, 8.7], [0.66, 1.359, 13.148], [4.62, 2.615, 6.443], [8.17, 0.663, 5.774], [8.886, 5.684, 7.239], [5.329, 0.032, 10.767], [0.065, 6.586, 13.609], [6.745, 7.057, 10.119], [1.88, 10.378, 6.689], [2.199, 8.235, 13.152], [0.249, 2.808, 10.904], [1.126, 5.808, 10.057], [4.791, 5.529, 7.906], [3.405, 5.199, 11.766], [5.706, 9.323, 9.804], [1.972, 9.331, 7.922], [1.638, 6.504, 6.967], [8.164, 3.381, 10.962], [9.014, 1.134, 11.845], [5.93, 6.149, 11.073], [9.27, 1.555, 6.639], [6.573, 7.714, 5.896], [1.186, 7.098, 11.082], [0.367, 1.914, 6.362], [4.869, 4.063, 5.711], [6.58, 1.064, 10.922], [4.868, 2.918, 8.045], [9.285, 6.987, 6.357], [3.149, 9.836, 8.914], [6.562, 6.038, 12.675], [9.59, 3.572, 8.683], [6.321, 9.27, 5.424], [5.046, 2.983, 13.351], [9.541, 9.507, 8.265], [1.344, 0.55, 10.778], [3.066, 2.214, 6.123], [2.44, 4.902, 10.47], [0.346, 6.641, 5.965], [5.194, 4.522, 20.543], [8.463, 4.173, 20.65], [10.391, 0.556, 20.99], [3.182, 0.724, 23.145], [5.047, 8.067, 19.403], [8.431, 9.816, 22.666], [4.824, 9.693, 20.536], [6.68, 7.411, 24.679], [0.083, 1.869, 19.48], [6.752, 3.165, 20.824], [9.866, 7.318, 17.702], [6.546, 1.658, 19.38], [10.181, 5.972, 23.156], [3.177, 4.598, 24.63], [8.434, 3.307, 24.252], [2.996, 8.395, 20.824], [4.932, 8.559, 24.25], [2.844, 5.699, 16.475], [1.432, 7.088, 22.864], [4.93, 1.843, 22.859], [4.932, 7.09, 22.861], [3.179, 9.848, 24.613], [7.6, 7.788, 15.631], [9.142, 7.138, 19.576], [10.307, 3.308, 20.867], [1.942, 2.931, 19.668], [8.252, 10.306, 15.497], [0.034, 8.271, 20.296], [10.18, 7.41, 24.679], [3.181, 5.971, 23.156], [1.465, 5.845, 18.847], [1.319, 4.657, 20.54], [2.195, 8.222, 18.123], [10.051, 5.763, 21.014], [6.68, 5.974, 23.153], [3.299, 1.58, 18.81], [10.185, 2.158, 24.672], [4.761, 2.792, 19.607], [8.431, 8.562, 24.251], [8.598, 2.494, 19.225], [8.436, 4.566, 22.673], [1.435, 1.842, 22.854], [1.427, 9.814, 22.666], [7.46, 0.361, 17.837], [6.684, 9.854, 24.622], [1.518, 0.353, 18.91], [4.937, 9.815, 22.667], [10.186, 4.6, 24.63], [1.344, 9.629, 20.621], [3.181, 2.154, 24.679], [6.806, 5.69, 20.935], [7.014, 2.925, 17.344], [4.927, 4.564, 22.673], [4.931, 3.307, 24.254], [2.096, 2.612, 15.215], [6.682, 4.601, 24.624], [3.386, 7.111, 19.363], [8.371, 8.986, 17.137], [8.902, 3.699, 17.405], [3.261, 5.539, 20.899], [8.43, 7.091, 22.862], [10.183, 0.723, 23.146], [6.681, 2.16, 24.675], [1.432, 8.558, 24.25], [6.681, 0.725, 23.147], [3.184, 7.408, 24.682], [10.181, 9.852, 24.621], [8.433, 1.842, 22.859], [5.134, 7.716, 14.285], [3.215, 0.501, 20.891], [1.434, 3.307, 24.252], [1.432, 4.563, 22.671], [0.358, 2.175, 14.789], [5.607, 1.048, 15.723], [3.949, 8.881, 13.498], [4.612, 5.299, 18.55], [1.152, 8.207, 15.941], [4.79, 3.477, 14.936], [3.495, 10.097, 14.769], [4.927, 0.38, 18.869], [0.092, 2.776, 17.623], [3.865, 2.864, 17.162], [0.008, 5.372, 16.073], [4.919, 9.76, 12.184], [5.806, 5.607, 15.908], [8.365, 5.418, 14.636], [7.763, 8.311, 18.9], [6.492, 0.41, 20.924], [10.429, 3.894, 13.963], [7.4, 1.276, 16.166], [2.903, 0.585, 16.958], [4.357, 4.674, 16.737], [6.627, 2.612, 12.963], [3.781, 1.557, 15.393], [1.296, 9.868, 16.985], [4.152, 1.626, 13.498], [6.75, 6.523, 14.561], [8.691, 5.144, 18.837], [8.941, 2.459, 15.619], [1.09, 6.68, 17.078]]}, "structure_after_r2SCAN": {"cell_angstrom": [10.5, 10.5, 30.0], "elements": "O O Si O O O O O O Si Si O Si Si Si O O O Si O O O Si O O O Si Si O O Si O O O Si O Si O O Si O O O O O Si O Si O Si Si O O Si Si Si O O O O O Si O O O O Si Si O O O O Hf Hf O Hf O O Hf O Hf O O Hf Hf O Hf O Hf O O O O O O Hf O O O O O Hf O Hf O O Hf Hf O O Hf O O O O O O O O O Hf O O O O Hf O O Hf Hf Hf O O Hf O Hf Hf O O O O O Hf O Ta O Nb O O O O O O O O O O O O O O Ta O Ta O Nb Ta O Ta O O Ta", "tags": "1000010001111101010001000001111010010001110111011001110010010001001010101112121211112221212222111111221111212121222121221211221211112222222211221111111111111111111111111111", "positions_angstrom": [[5.464, 4.719, 10.292], [2.27, 1.735, 8.508], [4.449, 5.534, 6.311], [8.019, 7.15, 5.318], [8.524, 3.012, 6.543], [10.434, 5.091, 10.59], [5.318, 6.712, 5.57], [0.569, 9.319, 8.758], [6.514, 10.289, 7.808], [2.72, 0.698, 9.703], [1.701, 6.697, 12.626], [4.638, 6.494, 11.687], [0.3, 1.228, 11.558], [10.379, 5.038, 14.363], [6.81, 8.898, 8.626], [10.679, 9.615, 17.535], [5.598, 1.404, 5.945], [8.332, 9.108, 9.242], [6.651, 0.181, 6.21], [6.735, 7.722, 7.516], [9.37, 0.597, 7.962], [1.193, 0.073, 15.387], [8.494, 4.187, 7.655], [1.124, 5.967, 8.434], [9.398, 8.479, 7.009], [2.342, 7.92, 7.287], [1.857, 1.486, 6.92], [9.77, 3.664, 10.268], [4.13, 0.98, 10.463], [2.636, 5.387, 12.768], [7.794, 1.869, 11.555], [7.057, 4.287, 8.356], [4.483, 3.773, 12.264], [2.818, 5.676, 6.217], [5.484, 4.293, 8.7], [0.771, 1.143, 13.101], [4.62, 2.615, 6.443], [8.17, 0.663, 5.774], [8.886, 5.684, 7.239], [5.415, -0.016, 10.688], [0.403, 6.348, 13.562], [6.932, 7.04, 10.102], [1.88, 10.378, 6.689], [2.569, 7.969, 13.126], [0.384, 2.662, 10.85], [1.325, 5.733, 10.024], [4.791, 5.529, 7.906], [3.749, 5.064, 11.587], [5.651, 9.232, 9.733], [1.972, 9.331, 7.922], [1.638, 6.504, 6.967], [8.33, 3.269, 10.92], [9.161, 0.947, 11.704], [6.187, 6.121, 11.076], [9.27, 1.555, 6.639], [6.573, 7.714, 5.896], [1.412, 7.009, 11.05], [0.367, 1.914, 6.362], [4.869, 4.063, 5.711], [6.708, 0.971, 10.769], [4.868, 2.918, 8.045], [9.285, 6.987, 6.357], [3.149, 9.836, 8.914], [6.936, 5.796, 12.55], [9.59, 3.572, 8.683], [6.321, 9.27, 5.424], [5.334, 2.772, 13.15], [9.541, 9.507, 8.265], [1.48, 0.435, 10.756], [3.066, 2.214, 6.123], [2.737, 4.903, 10.285], [0.346, 6.641, 5.965], [5.894, 4.138, 20.178], [9.185, 3.701, 20.303], [11.119, 0.126, 20.622], [3.91, 0.27, 22.775], [5.655, 7.649, 18.96], [9.16, 9.362, 22.296], [5.531, 9.24, 20.166], [7.408, 6.956, 24.309], [0.706, 1.369, 19.061], [7.431, 2.787, 20.476], [10.413, 7.006, 17.64], [7.171, 1.266, 19.065], [10.909, 5.517, 22.786], [3.906, 4.143, 24.26], [9.163, 2.853, 23.882], [3.699, 7.938, 20.525], [5.661, 8.104, 23.88], [3.317, 5.342, 16.272], [2.161, 6.634, 22.494], [5.658, 1.388, 22.489], [5.66, 6.636, 22.491], [3.907, 9.394, 24.243], [8.168, 7.37, 15.582], [9.574, 6.74, 19.483], [10.991, 2.806, 20.484], [2.517, 2.491, 19.192], [8.76, 9.871, 15.248], [0.536, 7.836, 20.169], [10.908, 6.956, 24.309], [3.91, 5.517, 22.786], [2.089, 5.425, 18.603], [2.001, 4.17, 20.2], [2.673, 7.842, 17.994], [10.756, 5.265, 20.667], [7.409, 5.52, 22.783], [3.954, 1.129, 18.564], [10.913, 1.703, 24.303], [5.365, 2.379, 19.396], [9.16, 8.107, 23.881], [9.251, 2.066, 18.862], [9.165, 4.112, 22.303], [2.164, 1.387, 22.484], [2.155, 9.359, 22.296], [8.036, -0.015, 17.552], [7.412, 9.399, 24.252], [2.182, -0.096, 18.615], [5.665, 9.36, 22.297], [10.914, 4.146, 24.26], [1.987, 9.091, 20.244], [3.91, 1.7, 24.309], [7.572, 5.337, 20.567], [7.51, 2.505, 17.123], [5.655, 4.11, 22.304], [5.659, 2.853, 23.884], [2.626, 2.283, 15.054], [7.41, 4.146, 24.254], [4.013, 6.673, 19.031], [8.958, 8.641, 16.989], [9.368, 3.32, 17.086], [3.953, 5.099, 20.575], [9.158, 6.636, 22.492], [10.912, 0.268, 22.776], [7.41, 1.706, 24.305], [2.16, 8.103, 23.88], [7.41, 0.27, 22.777], [3.912, 6.954, 24.312], [10.909, 9.397, 24.251], [9.161, 1.387, 22.489], [5.711, 7.534, 14.189], [3.923, 0.047, 20.543], [2.162, 2.852, 23.882], [2.16, 4.108, 22.301], [0.819, 1.91, 14.796], [6.103, 0.716, 15.387], [4.38, 8.498, 13.306], [5.212, 4.878, 18.273], [1.687, 7.802, 15.77], [5.169, 3.199, 14.74], [3.928, 9.77, 14.542], [5.61, -0.038, 18.538], [0.587, 2.307, 17.057], [4.449, 2.45, 16.956], [0.368, 5.058, 15.978], [5.166, 9.628, 12.09], [6.266, 5.274, 15.716], [8.77, 5.012, 14.457], [8.326, 8.024, 18.764], [7.189, -0.019, 20.584], [10.982, 3.626, 13.918], [7.892, 0.853, 15.846], [3.515, 0.151, 16.73], [4.817, 4.271, 16.46], [6.91, 2.417, 12.855], [4.243, 1.188, 15.149], [1.885, 9.499, 16.718], [4.504, 1.377, 13.259], [7.216, 6.245, 14.437], [9.288, 4.74, 18.53], [9.294, 2.106, 15.286], [1.556, 6.305, 16.923]]}, "run_times": ["melt and quench of 2 cells with the learned potential PET-MAD, 64 runs (172 atoms): 3,466 to 6,627 s each on 4 vCPUs (AMD EPYC, Intel Xeon).", "r²SCAN relaxation, 128 runs (172 atoms): 137 to 808 s each on 16 vCPUs (AMD EPYC, Intel Xeon).", "HSE06 single point, 4 runs (172 atoms): 474 to 618 s each on 16 vCPUs (AMD EPYC)."]}